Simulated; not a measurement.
{"series": "Hf0.5Zr0.5O2 with 4 Sc on cation sites and 2 anion vacancies, in a cell of 32 formula units, as a (111) film", "what_changes": "the strain", "about": "These values are gathered from the members' own records, and the series may have further members that aren't given here. A pair of members is compared in the methods that have both. The methods disagree on it if two put it in opposite orders, each by more than any stated margin, and it's otherwise too close to tell if one is within that margin. Signs are counted likewise. A percentage is null where the mean size is within the margin. Agreement between methods doesn't show that they're right.", "quantities": [{"quantity": "the monoclinic (P2₁/c) phase's energy over that of the polar phase in the film's named orientation, in meV per formula unit"}, {"quantity": "the tetragonal (P4₂/nmc) phase's energy over that of the polar phase in the film's named orientation, in meV per formula unit"}, {"quantity": "the best-oriented polar phase's energy over that of the polar phase in the film's named orientation, in meV per formula unit"}, {"quantity": "the polar phase's gap, in eV", "methods_and_checks": ["DFT, from structures that the learned potential PET-MAD proposed. Each semilocal functional has its own relaxations, and any other method is a single point on those of r²SCAN+rVV10. A film is a bulk cell, strained from its own composition's stress-free polar phase. The gap counts a defect's level. The nearest checks against measurements follow. The HSE06 gap, against a film of Hf0.5Zr0.5O2: 6% too high on 1 value (mark 10%). This met our marks."], "agreement": {"margin": 0.03, "all methods": {"on_each_pair's_order": {"agree": 0, "disagree": 0, "too_close_to_tell": 3}}, "r²SCAN against r²SCAN+rVV10": {"on_each_pair's_order": {"agree": 2, "disagree": 0, "too_close_to_tell": 1}, "mean_difference": 0.0167, "mean_absolute_difference_as_percent_of_the_mean_size": 0.4}, "PBEsol against r²SCAN+rVV10": {"on_each_pair's_order": {"agree": 1, "disagree": 0, "too_close_to_tell": 2}, "mean_difference": -0.453, "mean_absolute_difference_as_percent_of_the_mean_size": 11.0}, "LDA against r²SCAN+rVV10": {"on_each_pair's_order": {"agree": 0, "disagree": 0, "too_close_to_tell": 3}, "mean_difference": -0.423, "mean_absolute_difference_as_percent_of_the_mean_size": 10.3}, "HSE06 against r²SCAN+rVV10": {"on_each_pair's_order": {"agree": 2, "disagree": 0, "too_close_to_tell": 1}, "mean_difference": 1.15, "mean_absolute_difference_as_percent_of_the_mean_size": 27.8}}}, {"quantity": "the barrier to uniform reversal by the tetragonal structure, in meV per formula unit"}, {"quantity": "the barrier to uniform reversal across the cation planes, in meV per formula unit"}, {"quantity": "the barrier on the lowest free path found, in meV per formula unit"}, {"quantity": "the polarisation that reverses by the tetragonal structure, in μC/cm²", "methods_and_checks": ["DFT, from structures that the learned potential PET-MAD proposed. Each semilocal functional has its own relaxations, and any other method is a single point on those of r²SCAN+rVV10. A film is a bulk cell, strained from its own composition's stress-free polar phase. The nearest checks against measurements follow, for r²SCAN+rVV10. The polarisation by the tetragonal route, against spontaneous ones inferred from Y-doped HfO2 films: 12% off on 3 values (mark 20%). This met our marks. That polarisation, against √3 times the remanent one of (111) HfO2 films with Ce, Y or Zr: 2.1 times as large on 5 values (mark 20%); the changes are 46% off; 2 of 2 go the right way. This missed our marks. A remanent value counts only the part of a film that is polar and switches."], "agreement": {"margin": 0.3, "all methods": {"on_each_pair's_order": {"agree": 2, "disagree": 0, "too_close_to_tell": 1}}, "r²SCAN against r²SCAN+rVV10": {"on_each_pair's_order": {"agree": 2, "disagree": 0, "too_close_to_tell": 1}, "mean_difference": -1.2, "mean_absolute_difference_as_percent_of_the_mean_size": 3.1}, "PBEsol against r²SCAN+rVV10": {"on_each_pair's_order": {"agree": 3, "disagree": 0}, "mean_difference": 0.5, "mean_absolute_difference_as_percent_of_the_mean_size": 1.3}}}, {"quantity": "the polarisation that reverses across the cation planes, in μC/cm²", "methods_and_checks": ["DFT, from structures that the learned potential PET-MAD proposed. Each semilocal functional has its own relaxations, and any other method is a single point on those of r²SCAN+rVV10. A film is a bulk cell, strained from its own composition's stress-free polar phase. The nearest checks against measurements follow, for r²SCAN+rVV10. The polarisation by the tetragonal route, against spontaneous ones inferred from Y-doped HfO2 films: 12% off on 3 values (mark 20%). This met our marks. That polarisation, against √3 times the remanent one of (111) HfO2 films with Ce, Y or Zr: 2.1 times as large on 5 values (mark 20%); the changes are 46% off; 2 of 2 go the right way. This missed our marks. A remanent value counts only the part of a film that is polar and switches."], "agreement": {"margin": 0.3, "all methods": {"on_each_pair's_order": {"agree": 1, "disagree": 0}}, "r²SCAN against r²SCAN+rVV10": {"on_each_pair's_order": {"agree": 1, "disagree": 0}, "mean_difference": 0.45, "mean_absolute_difference_as_percent_of_the_mean_size": 0.6}, "PBEsol against r²SCAN+rVV10": {"on_each_pair's_order": {"agree": 1, "disagree": 0}, "mean_difference": -0.05, "mean_absolute_difference_as_percent_of_the_mean_size": 0.5}, "LDA against r²SCAN+rVV10": {"on_each_pair's_order": {"agree": 1, "disagree": 0}, "mean_difference": 4.3}}}]}